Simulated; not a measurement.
{"formula": "NaCePuCl6", "space_group": "P4_2nm", "property": "Bader charges", "method": {"name": "r²SCAN+U (U = 1 eV on Ce and 1 eV on Pu), with Bader's analysis of the density", "program": "our DFT code", "known_error": "In our tests on over 100 crystals, our DFT code's and VASP's mean charges of an element differed by 0.01 e in the median, and by about 0.3 e at most, in perchlorates, where our DFT code's match a calculation with all the electrons."}, "notes": ["A Bader charge is not an oxidation state: in a salt it's usually smaller, and in an alloy it also counts how the atoms share the space.", "Our own script averages the atoms' charges, and gives any maximum of the density on a bond between two like atoms of a non-metal or metalloid to those atoms.", "The values leave out spin–orbit coupling.", "The remaining notes are on the crystal's structure and ground state.", "In our tests on UO₂, CeO₂ and CeF₃, the gap in r²SCAN+U was about 1 to 3 eV too narrow (against the measured gaps in Chen and Kaltsoyannis, J. Phys. Chem. C 126, 11426, 2022; Lukens et al., Chemical Science, 2023; and Itoh et al., Journal of Luminescence, 2009).", "r²SCAN+U can choose the wrong magnetic order, or give one to a crystal that really has none."], "caution": "The crystal's structure or ground state is in some doubt; see the notes after the results.", "values": {"mean_charges_e": {"Na": 0.89, "Ce": 2.03, "Pu": 1.73, "Cl": -0.77}, "mean_basin_volumes_Å3": {"Na": 9.6, "Ce": 21.3, "Pu": 23.8, "Cl": 36.8}}, "structure": {"cell": {"a": 6.602, "c": 12.91}, "sites": [["Na", "2a", 0, 0, 0], ["Ce", "2a", 0, 0, 0.3339], ["Pu", "2a", 0, 0, 0.6668], ["Cl", "4c", 0.1968, 0.1968, 0.4987], ["Cl", "4c", 0.1947, 0.1947, 0.1676], ["Cl", "4c", 0.1983, 0.1983, 0.835]], "relaxed_in": "r²SCAN+U (U = 1 eV on Ce and 1 eV on Pu)", "starting_structure": "a calculated one from the Alexandria database"}, "ground_state": {"method": "r²SCAN+U", "program": "our DFT code", "energy_above_hull_meV_per_atom": 58, "magnetic_order": "ferromagnetic", "kind_of_order_is_decided_in_this_method": false}, "notes_on_the_results": {"notes": ["The basins leave out 2% of the cell, where the density is under 0.001 electrons per bohr³.", "The remaining notes are on the crystal's structure and ground state.", "The ground state's moments on plutonium are the spins alone, without the orbital moments that spin–orbit coupling brings. The real moments on plutonium, and their order, may be quite different, or they may vanish.", "The magnetic order is undecided, since the lowest states are too close to rank with confidence."]}, "run_times": {"this_property": ["Our DFT code, r²SCAN+U single point with Bader charges (18 atoms, 256 k-points, spin-polarised): 2.1 min on 16 vCPUs (AMD EPYC)."]}}